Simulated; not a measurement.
{"subject": "a clean grain boundary", "material": "W (bcc)", "boundary": "Σ3 (22-1)/(001)[1-10] asymmetric tilt boundary", "method": "Plane-wave PAW DFT in our DFT code, at 0 K, without vibrations or spin–orbit coupling. The cell is a periodic bicrystal of 55 atoms, with two equivalent boundaries about 15 Å apart. r²SCAN relaxed its atoms (to 0.01 eV/Å, from a shaken start in place of the program's test for saddles) and its third vector, with the other two held at r²SCAN's bulk lattice. The boundary's energy is the bicrystal's excess over the perfect crystal, on the same k-points in the plane. The work of separation is the energy to part one boundary into two faces in the same repeat, so it has no plastic work and no larger reconstruction. The faces are as the cut leaves them, and may keep part of the boundary. r²SCAN relaxed the faces on a coarser mesh, and their energy is on the bicrystal's. The values in PBEsol and RPBE are single points on r²SCAN's structures, scaled evenly to each method's own bulk volume. The bicrystal's mesh has 120 k-points, a Gaussian smearing of 0.15 eV is extrapolated to none, and the smooth cutoff's middle is 450 eV in r²SCAN, 450 eV in PBEsol and 450 eV in RPBE. The search for lower electronic states was on for these energies.", "search": "Potentials only proposed the structures. 1,620 trials, many with annealing, varied the grains' slide and the boundary's number of atoms, in repeats of up to 2 coincidence cells. Most ran on the learned potential NEP89, and the learned potential PET-MAD ranked the best. The first two searches, which were independent, ended on the same energy. No other form came close on the potential, and r²SCAN relaxed this one. The cut is the weakest that the potential found among 27 flat and wavy ones, with the two weakest compared in r²SCAN.", "lab_check": "This sort missed its lab check, of clean boundaries in metals. The median of three of our higher-energy boundaries stood for a polycrystal. The energies were measured hot, and ours are at 0 K. Works of separation are unchecked.", "our_tests": "These are of samples from all our crystals. Of 62 boundaries searched again, about three times as long and from other seeds, 4 fell by 3 to 5% in energy and no other by over 1%. In 30, grains 1.7 times as thick changed the energy by 1.3% on average (at most 6.5%), and the excess volume by 0.03 Å (10% of its mean). Relaxing 13 again, with no symmetry and the program's own tolerances and test for saddles, left 12 within 0.5%, while one grain of the other transformed. On six, VASP's r²SCAN was within 3% of our DFT code's in the work of separation, and in the energy within 4%, or 0.003 J/m² for a twin of 0.02.", "geometry": {"disorientation_deg": 60.0, "lower_grain's_directions": {"x": "[1-10]", "y": "[-1-1-4]"}, "r²SCAN_lattice_constants_A": [3.169, 3.169, 3.169], "in_series": ["the misorientation of the (111) twin, on other planes through [1-10], at 54.7° (the plane's inclination to (111))"]}, "boundary_energy_J_m2": {"r²SCAN": 1.792, "PBEsol": 1.686, "RPBE": 1.569}, "work_of_separation_J_m2": {"r²SCAN": 6.38, "PBEsol": 6.57, "RPBE": 5.57}, "agreement": "The methods agree on the sign of the boundary's energy, and span 12% of r²SCAN's value. The methods agree on the sign of the work of separation, and span 16% of r²SCAN's value.", "r²SCAN_plain_faces": {"about": "r²SCAN relaxed the perfect crystal's slab, 14 Å thick or more and in its smallest repeat, at the flat cut on this plane that the potential found weakest. Where the grains' planes differ, it's the mean of their two slabs. The work to those faces is the work of that cleaving less the boundary's energy.", "work_of_cleaving_the_perfect_crystal_J_m2": 8.3, "work_of_separation_to_those_faces_J_m2": 6.51}, "r²SCAN_form": {"about": "A bond joins atoms within 3.83 Å. An atom is disturbed if its nearest shells, of twelve or more atoms, lie, as a root mean square, over a tenth of the shortest bond from their places in either grain. A hole's radius is the distance from its middle to the nearest nucleus. Counts are for one boundary.", "excess_volume_A3_per_A2": 0.19, "repeat_in_coincidence_cells": 1, "repeat's_area_A2": 30.1, "the_boundary's_plane_is": "no mirror or glide plane", "disturbed_atoms_per_nm2": 29.9, "net_bonds_missing_per_nm2": 13.3, "bonds_cut_in_separation_per_nm2": 56.4, "shortest_distances_A": {"bicrystal": {"W–W": 2.54}, "bulk": {"W–W": 2.74}}, "roomiest_hole's_radius_A": {"bicrystal": 2.15, "bulk": 1.77}}, "r²SCAN_sites": {"about": "The 9 most disturbed of the boundary's unlike sites, and then the bulk's.", "columns": ["element", "height_over_the_boundary_A", "in_each_repeat", "bonds", "shortest_bond_A", "mean_bond_A", "voronoi_volume_A3", "bader_charge_e"], "rows": [["W", -0.34, 1, 12, 2.54, 2.85, 15.7, -0.13], ["W", 1.17, 1, 13, 2.54, 2.89, 15.7, -0.06], ["W", -1.84, 1, 12, 2.55, 2.86, 16.0, -0.15], ["W", -0.66, 1, 14, 2.72, 2.94, 16.3, 0.06], ["W", 0.98, 1, 14, 2.75, 3.01, 18.1, 0.11], ["W", -1.25, 1, 13, 2.71, 2.97, 17.5, 0.01], ["W", 1.1, 1, 13, 2.67, 2.94, 17.2, 0.03], ["W", -2.27, 1, 14, 2.76, 2.97, 17.0, 0.07], ["W", 2.62, 1, 13, 2.64, 2.9, 16.1, -0.06], ["W", "bulk", null, 14, 2.74, 2.93, 15.9, 0.0]]}, "r²SCAN_structure": {"about": "The relaxed bicrystal, in Cartesian Å. One boundary lies at z = 14.71, and the other at about -2.", "cell": [[4.482, 0.0, 0.0], [-2.241, 6.722, 0.0], [0.0, 3.244, 29.426]], "atoms": ["W 2.24 2.18 0.32", "W 0.00 3.75 0.76", "W 2.24 5.25 1.33", "W 0.00 6.72 1.86", "W 0.00 1.50 2.37", "W 2.24 2.99 2.91", "W 0.00 4.48 3.43", "W 2.24 5.98 3.95", "W 2.24 0.75 4.48", "W 0.00 2.24 5.01", "W 2.24 3.73 5.54", "W 0.00 5.23 6.07", "W 2.24 6.72 6.60", "W 2.24 1.49 7.13", "W 0.00 2.99 7.65", "W 2.24 4.48 8.19", "W 0.00 5.97 8.71", "W 2.24 7.47 9.24", "W 2.24 2.24 9.77", "W 0.00 3.73 10.28", "W 2.24 5.22 10.83", "W 0.00 6.73 11.33", "W 0.00 1.47 11.87", "W 2.24 2.97 12.44", "W 0.00 4.55 12.87", "W 2.24 5.96 13.46", "W 0.00 7.38 14.05", "W 0.00 2.49 14.37", "W 0.00 5.03 15.70", "W 2.24 2.77 15.81", "W 2.24 7.17 15.88", "W 2.24 4.96 17.33", "W 0.00 7.22 17.35", "W 0.00 2.75 17.36", "W 2.24 2.75 18.94", "W 0.00 4.98 18.94", "W 2.24 7.22 18.95", "W 2.24 4.98 20.51", "W 0.00 7.22 20.52", "W 0.00 2.74 20.52", "W 2.24 2.75 22.10", "W 2.24 7.22 22.10", "W 0.00 4.99 22.11", "W 0.00 2.74 23.67", "W 0.00 7.22 23.68", "W 2.24 4.98 23.68", "W 2.24 7.21 25.26", "W 0.00 9.47 25.27", "W 0.00 5.00 25.29", "W 2.24 9.52 26.74", "W 0.00 7.20 26.81", "W 2.24 4.94 26.93", "W 2.24 7.48 28.25", "W 0.00 9.31 28.57", "W 0.00 4.00 29.16"]}, "run_times": ["search for the boundary's low forms, on the learned potential NEP89 (in LAMMPS) and the learned potential PET-MAD, 2 runs: 312 to 353 s each on 16 vCPUs (AMD EPYC, Intel Xeon).", "r²SCAN relaxation of the bulk, in our DFT code (1 atoms): 18 s on 16 vCPUs (AMD EPYC).", "r²SCAN relaxation of one form of the boundary, with single points of it and of the perfect crystal, in our DFT code (55 atoms): 500 s on 16 vCPUs (Intel Xeon).", "r²SCAN single points of the bicrystal and the perfect crystal, in our DFT code (55 atoms): 2,082 s on 16 vCPUs (Intel Xeon).", "search for the weakest cut, on the learned potential PET-MAD (55 atoms): 60 s on 16 vCPUs (AMD EPYC).", "r²SCAN relaxation and single point of the cleaved cell, in our DFT code, 3 runs (27 to 55 atoms): 139 to 2,427 s each on 16 vCPUs (AMD EPYC, Intel Xeon, Intel Xeon 6975P-C).", "PBEsol relaxation of the bulk, in our DFT code (1 atoms): 13 s on 16 vCPUs (AMD EPYC).", "PBEsol single points of the bicrystal and the perfect crystal, in our DFT code (55 atoms): 496 s on 16 vCPUs (Intel Xeon).", "PBEsol single point of the cleaved cell, in our DFT code (55 atoms): 614 s on 16 vCPUs (Intel Xeon).", "RPBE relaxation of the bulk, in our DFT code (1 atoms): 14 s on 16 vCPUs (AMD EPYC).", "RPBE single points of the bicrystal and the perfect crystal, in our DFT code (55 atoms): 623 s on 16 vCPUs (Intel Xeon).", "RPBE single point of the cleaved cell, in our DFT code (55 atoms): 619 s on 16 vCPUs (AMD EPYC 9755).", "search for the perfect crystal's weakest flat cut, on the learned potential PET-MAD (27 atoms): 14 s on 8 vCPUs (AMD EPYC).", "r²SCAN relaxation and single point of the cleaved cell, in our DFT code (9 atoms): 214 s on 8 vCPUs (Intel Xeon)."]}